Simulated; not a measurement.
{"formula": "HfZrAu6", "space_group": "C2/m", "property": "optical response and colour of a metal", "method": {"name": "r²SCAN", "program": "dft", "known_error": "In our tests on 21 metals, its reflectance near 633 nm missed the measured one by 4 percentage points in the median, but by 19 to 28 in copper, TiN and AuAl₂, and in an earlier test by 38 in VN."}, "notes": ["The spectrum is that of independent particles, without local fields or spin–orbit coupling. The free electrons' damping isn't calculated, but taken as 0.1 eV. The transitions between bands are smeared by 0.1 eV, and their lifetimes, which would smooth peaks and dips, are left out.", "A reflectance is a flat surface's at normal incidence, and the colour is that of its mirror reflection in daylight. They and ε are means over polarisations. The film is free-standing and has that mean ε, and the sunlight is AM1.5G. The sphere is far smaller than the wavelength, and a value for a range is a mean over photon energy. The dip is the lowest clear local minimum from 390 to 750 nm, and its place is only rough.", "r²SCAN puts the filled d bands of Au too high, so any transitions from them begin too low, in a true metal by some tenths of an eV.", "The lowest plasmon is taken as the first energy at which ε₁ rises through zero with an ε₂ under 2, or under 5 if that zero is sharp. The strongest peak of energy loss can lie far higher. Over 8 eV ε₁ often grazes zero, so the plasmon can be many eV wide, and another zero could have counted. Its energy hasn't been tested against measurement."], "values": {"unscreened_plasma_energy_of_free_electrons_eV": 5.26, "least_unscreened_plasma_energy_over_polarisations_eV": 4.5, "polarisation_of_plasmon_and_onset": "in the direction in which the crystal conducts best", "lowest_plasmon_eV": 11.9, "interband_onset_eV": null, "reflectance_percent": {"450 nm": 38, "550 nm": 46, "633 nm": 54, "650 nm": 55}, "permittivity_at_633_nm": {"ε1": -2.6, "ε2": 13}, "dip_in_reflectance": {"wavelength_nm": 440, "reflectance_percent": 38}, "interband_ε2": {"0.5 eV": 54, "0.75 eV": 51, "1 eV": 30, "1.25 eV": 19, "1.5 eV": 15, "2 eV": 13, "3 eV": 11, "5 eV": 11}, "plasmonic_quality_−ε1/ε2_at_633_nm": 0.19, "colour_CIELAB": {"L*": 74, "a*": 4, "b*": 9, "C*": 10}, "sunlight_absorbed_by_an_opaque_piece_percent": 41, "daylight_through_a_10_nm_film_percent": 36, "width_of_hyperbolic_range_eV": 0.0, "absorption_of_a_small_sphere_in_water_um2_per_um3": {"400 to 700 nm": 19, "700 to 1350 nm": 6.0}, "mean_interband_ε2_from_800_to_2500_nm": 33}, "structure": {"cell": {"a": 8.825, "b": 4.354, "c": 8.705, "beta": 119.55}, "sites": [["Hf", "2a", 0, 0, 0], ["Zr", "2c", 0, 0, 0.5], ["Au", "4i", 0.2495, 0, 0.3721], ["Au", "4i", 0.2505, 0, 0.8777], ["Au", "4i", 0.4976, 0, 0.7494]], "relaxed_in": "r²SCAN", "starting_structure": "a calculated one from the Alexandria database"}, "ground_state": {"method": "r²SCAN", "program": "dft", "energy_above_hull_meV_per_atom": 57, "magnetic_order": "none"}, "notes_on_the_results": {"notes": ["The free electrons' plasma energy is 5.26 eV (5.6 along b, 5.6 along c and 4.5 perpendicular to the bc plane). The plasmon is given for light polarised in the direction in which the crystal conducts best. That polarisation's ε₁ first rises through zero at 2.48 eV, but with an ε₂ of 9.7 that is too damped to count as a plasmon. The lowest zero that is sharp, or has little loss, is the plasmon at 11.90 eV.", "Up to 8 eV, the mean ε₂ of the transitions between bands has a local peak of 15 at 3.4 eV. For light polarised in the direction in which the crystal conducts best, the ε₂ of the transitions between bands is already over 1 at 0.3 eV, the lowest energy that is looked at, so no onset is given. A clear window, in which it stays under 1 just above the plasmon, is looked for only where the plasmon lies under 5 eV.", "At 633 nm, by axis, ε is −5.4 + 11i along c, −5.2 + 12i along b and 2.8 + 17i perpendicular to the bc plane. Depending on the polarisation, the reflectance runs from 48 to 56%, a contrast of 8 points.", "Between 0.5 and 5 eV, a small sphere of it in water absorbs with its most prominent peak at 2.68 eV, where its cross-section for each volume is 21 μm² per μm³ and ε is 1.0 + 9.2i for the polarisation that absorbs most. By 5 eV that cross-section has risen further, to 46. The sphere's plasmon needs ε₁ near −3.5 and a small ε₂.", "From 1.34 eV to 2.48 eV, ε₁ is negative for one polarisation and positive for another, and that is the widest of several such stretches. But to count as hyperbolic it has to be larger in size than ε₂ in both, and no such range is 0.05 eV wide. Within that stretch it comes nearest at 1.60 eV, where ε is −11 + 14i along c and 4.9 + 18i perpendicular to the bc plane."]}, "run_times": {"this_property": ["r²SCAN single point with independent-particle optics (8 atoms, 450 k-points, 131 bands, k·p interpolation between the k-points): 1.7 min on 4 vCPUs (AMD EPYC)."]}}